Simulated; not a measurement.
{"formula": "MgZnSi2O6", "space_group": "C2/c", "property": "phonon spectrum", "method": {"name": "harmonic phonons by finite displacements in r²SCAN", "program": "The DFT code for the forces and phonopy 4.13 for the interpolation, with our own scripts for the force constants and sums", "known_error": "In our tests of r²SCAN on insulators without moments, the highest optical frequency at Γ, without any longitudinal shift, was typically 1.3% from the measured one (91 crystals) and the entropy at 298 K 1.2% (62), with nine in ten within about 6 and 4%, but one soft polar mode was 30% too low."}, "notes": ["The force constants are from frozen waves at 6 distinct wavevectors, on a superlattice that is at least 10 Å across.", "The LO–TO splitting is from Born charges and ε∞ found by perturbation theory with r²SCAN.", "The optical frequencies at Γ are without the shift of the longitudinal modes.", "The sums over the modes are given whether or not the crystal survives to each temperature, and leave out anharmonicity and thermal expansion.", "An instability between the calculated wavevectors could be missed, as could a weak one to a uniform strain.", "The Debye temperature is that of a Debye spectrum with the same mean frequency, and can lie far from the usual one, which rests on the sound waves.", "The dispersion's lines are in the reciprocal axes of the conventional cell, and run from Γ up to the wave that doubles the primitive cell. A point with * is interpolated, which is least sure for the lowest branches, and can make a real mode imaginary. At ζ = 0 the longitudinal modes have their shift for that direction.", "Wavevectors q are in the reciprocal axes of the conventional cell.", "The remaining notes are on the crystal's structure and ground state.", "The gap in r²SCAN is typically 20 to 30% too narrow, by our tests."], "values": {"has_imaginary_modes": false, "highest_frequency_cm-1": 1128, "optical_frequencies_at_gamma_cm-1": [109, 121, 126, 134, 148, 157, 161, 163, 210, 216, 223, 256, 266, 272, 274, 283, 284, 297, 302, 316, 322, 330, 360, 361, 367, 369, 381, 404, 427, 445, 459, 477, 479, 490, 492, 531, 536, 538, 540, 560, 560, 637, 670, 775, 787, 852, 862, 905, 955, 985, 986, 986, 1008, 1013, 1013, 1061, 1068], "highest_longitudinal_frequency_at_gamma_cm-1": 1128, "frequencies_at_zone_boundary_cm-1": {"q = (1, 0, 0)": [37, 99, 113, 119, 122, 135, 149, 151, 156, 161, 173, 204, 213, 213, 253, 255, 259, 270, 280, 286, 301, 302, 305, 320, 362, 365, 371, 374, 388, 401, 430, 434, 443, 454, 462, 476, 482, 501, 512, 523, 539, 556, 557, 569, 658, 670, 775, 787, 888, 894, 904, 952, 961, 971, 978, 1008, 1013, 1062, 1093, 1096], "q = (1/2, 1/2, 0)": [78, 84, 89, 99, 113, 131, 136, 149, 158, 171, 183, 196, 219, 225, 228, 247, 272, 273, 288, 292, 300, 303, 318, 328, 337, 356, 368, 373, 389, 391, 415, 423, 457, 463, 472, 473, 494, 499, 523, 527, 540, 543, 564, 573, 642, 674, 781, 782, 871, 872, 932, 958, 969, 979, 999, 1007, 1014, 1037, 1072, 1111], "q = (1/2, 1/2, 1/2)": [90, 109, 112, 119, 142, 148, 160, 163, 177, 187, 206, 214, 236, 238, 251, 260, 269, 274, 279, 285, 294, 294, 316, 327, 329, 348, 352, 361, 388, 403, 403, 415, 432, 447, 464, 464, 489, 514, 523, 540, 555, 559, 579, 585, 687, 689, 706, 713, 882, 890, 914, 929, 962, 966, 1000, 1021, 1066, 1068, 1088, 1089], "q = (0, 0, 1/2)": [103, 103, 117, 117, 126, 126, 157, 157, 200, 200, 206, 206, 227, 227, 263, 263, 270, 270, 281, 281, 297, 297, 329, 329, 332, 332, 349, 349, 386, 386, 413, 413, 438, 438, 462, 462, 506, 506, 536, 536, 556, 556, 593, 593, 686, 686, 709, 709, 891, 891, 909, 909, 972, 972, 1007, 1007, 1061, 1061, 1100, 1100], "q = (1, 0, 1/2)": [108, 108, 128, 128, 144, 144, 150, 150, 188, 188, 210, 210, 241, 241, 242, 242, 270, 270, 292, 292, 303, 303, 315, 315, 331, 331, 371, 371, 394, 394, 408, 408, 438, 438, 483, 483, 489, 489, 518, 518, 560, 560, 582, 582, 680, 680, 716, 716, 885, 885, 916, 916, 979, 979, 1006, 1006, 1068, 1068, 1082, 1082]}, "dispersion_cm-1": {"(ζ, 0, 0)": {"ζ = 0": [0, 0, 0, 109, 121, 126, 134, 148, 157, 163, 166, 210, 216, 223, 256, 270, 272, 283, 284, 284, 297, 316, 322, 323, 343, 360, 367, 369, 381, 387, 404, 427, 445, 464, 477, 479, 490, 493, 531, 536, 538, 540, 560, 566, 653, 670, 775, 787, 852, 862, 955, 963, 985, 986, 1007, 1013, 1013, 1061, 1068, 1071], "ζ = 1/2*": [63, 73, 90, 112, 112, 128, 142, 147, 152, 167, 176, 195, 203, 239, 244, 257, 267, 275, 276, 292, 297, 298, 320, 332, 352, 360, 371, 374, 388, 392, 419, 419, 456, 461, 462, 484, 489, 490, 524, 531, 537, 541, 565, 566, 653, 674, 775, 787, 867, 875, 930, 968, 970, 976, 992, 1007, 1013, 1060, 1084, 1084], "ζ = 1": [37, 99, 113, 119, 122, 135, 149, 151, 156, 161, 173, 204, 213, 213, 253, 255, 259, 270, 280, 286, 301, 302, 305, 320, 362, 365, 371, 374, 388, 401, 430, 434, 443, 454, 462, 476, 482, 501, 512, 523, 539, 556, 557, 569, 658, 670, 775, 787, 888, 894, 904, 952, 961, 971, 978, 1008, 1013, 1062, 1093, 1096]}, "(0, ζ, 0)": {"ζ = 0": [0, 0, 0, 109, 121, 126, 134, 148, 157, 161, 183, 210, 216, 223, 256, 266, 272, 274, 283, 284, 302, 313, 322, 330, 330, 360, 361, 369, 380, 381, 404, 436, 445, 459, 479, 490, 492, 511, 531, 536, 538, 560, 560, 567, 637, 670, 777, 787, 862, 888, 905, 955, 985, 986, 986, 1008, 1013, 1025, 1068, 1128], "ζ = 1/2*": [58, 79, 98, 107, 119, 122, 136, 151, 158, 162, 175, 204, 205, 237, 237, 260, 267, 271, 276, 301, 303, 311, 312, 323, 332, 361, 372, 376, 384, 390, 408, 434, 444, 464, 473, 474, 499, 500, 524, 526, 546, 547, 561, 569, 647, 671, 782, 782, 872, 891, 905, 957, 968, 979, 984, 1008, 1013, 1050, 1066, 1120], "ζ = 1": [37, 99, 113, 119, 122, 135, 149, 151, 156, 161, 173, 204, 213, 213, 253, 255, 259, 270, 280, 286, 301, 302, 305, 320, 362, 365, 371, 374, 388, 401, 430, 434, 443, 454, 462, 476, 482, 501, 512, 523, 539, 556, 557, 569, 658, 670, 775, 787, 888, 894, 904, 952, 961, 971, 978, 1008, 1013, 1062, 1093, 1096]}, "(0, 0, ζ)": {"ζ = 0": [0, 0, 0, 110, 121, 126, 134, 148, 157, 161, 163, 210, 216, 223, 256, 267, 272, 275, 283, 284, 297, 302, 316, 322, 331, 360, 361, 367, 369, 381, 404, 427, 445, 462, 477, 479, 490, 531, 536, 538, 540, 540, 560, 623, 637, 670, 775, 787, 852, 862, 912, 955, 985, 986, 987, 1013, 1013, 1061, 1068, 1126], "ζ = 1/4*": [68, 70, 106, 115, 130, 143, 153, 158, 172, 174, 204, 205, 214, 232, 233, 259, 261, 266, 275, 282, 285, 308, 309, 316, 345, 347, 364, 368, 380, 386, 418, 418, 436, 459, 462, 487, 504, 504, 526, 538, 544, 562, 563, 617, 645, 676, 739, 761, 874, 877, 905, 945, 964, 981, 1000, 1011, 1037, 1068, 1074, 1119], "ζ = 1/2": [103, 103, 117, 117, 126, 126, 157, 157, 200, 200, 206, 206, 227, 227, 263, 263, 270, 270, 281, 281, 297, 297, 329, 329, 332, 332, 349, 349, 386, 386, 413, 413, 438, 438, 462, 462, 506, 506, 536, 536, 556, 556, 593, 593, 686, 686, 709, 709, 891, 891, 909, 909, 972, 972, 1007, 1007, 1061, 1061, 1100, 1100]}}, "density_of_states": {"bin_width_cm-1": 100, "percent_of_modes": [3, 15, 17, 15, 12, 11, 4, 3, 3, 8, 8, 1]}, "mean_frequency_cm-1": 481, "mean_frequency_by_element_cm-1": {"Mg": 315, "Zn": 190, "Si": 594, "O": 520}, "debye_temperature_of_the_mean_frequency_K": 923, "widest_gap_cm-1": 65, "branch_groups": [{"branches": 44, "range_cm-1": [0, 624], "kinetic_energy_percent": {"O": 59, "Si": 14, "Zn": 14, "Mg": 14}}, {"branches": 4, "range_cm-1": [637, 787], "kinetic_energy_percent": {"Si": 52, "O": 47}}, {"branches": 12, "range_cm-1": [852, 1128], "kinetic_energy_percent": {"O": 70, "Si": 30}}], "zero_point_energy_meV_per_atom": 89.5, "vibrational_free_energy_meV_per_atom": {"50 K": 89, "100 K": 88, "200 K": 82, "298 K": 70, "600 K": 0, "1000 K": -144}, "vibrational_entropy_J_per_K_mol_atoms": {"50 K": 0.7, "100 K": 3.1, "200 K": 9.3, "298 K": 15.0, "600 K": 28.5, "1000 K": 40.2}, "isochoric_heat_capacity_J_per_K_mol_atoms": {"50 K": 1.8, "100 K": 5.8, "200 K": 12.3, "298 K": 16.4, "600 K": 21.8, "1000 K": 23.7}, "isochoric_specific_heat_at_298_K_J_per_g_K": 0.677, "mean_on_site_force_constant_N_per_m": {"Mg": 162, "Zn": 197, "Si": 744, "O": 338}, "rms_displacement_along_one_axis_at_298_K_Å": {"Mg": 0.077, "Zn": 0.081, "Si": 0.064, "O": 0.083}, "rms_displacement_along_one_axis_at_0_K_Å": {"Mg": 0.051, "Zn": 0.042, "Si": 0.04, "O": 0.055}, "rms_displacement_by_axis_at_298_K_Å": {"Mg": {"a": 0.083, "b": 0.083, "c": 0.069}, "Zn": {"a": 0.089, "b": 0.084, "c": 0.074}, "Si": {"a": 0.063, "b": 0.069, "c": 0.061}, "O": {"a": 0.079, "b": 0.092, "c": 0.079}}}, "structure": {"cell": {"a": 9.684, "b": 9.083, "c": 5.282, "beta": 110.6}, "sites": [["Mg", "4e", 0, 0.1005, 0.25], ["Zn", "4e", 0, 0.7614, 0.25], ["Si", "8f", 0.1971, 0.4144, 0.2306], ["O", "8f", 0.12, 0.2574, 0.1273], ["O", "8f", 0.1232, 0.0832, 0.65], ["O", "8f", 0.1425, 0.4733, 0.472]], "relaxed_in": "r²SCAN", "starting_structure": "a calculated one from the Alexandria database"}, "ground_state": {"method": "r²SCAN", "program": "dft", "energy_above_hull_meV_per_atom": 5, "magnetic_order": "none"}, "notes_on_the_results": {"notes": ["The zone's boundary is listed only where a wave doubles the cell. The softest mode there has 67% of its kinetic energy on O, 16% on Zn and 14% on Si. O moves furthest."]}, "run_times": {"this_property": ["r²SCAN single point, 33 runs (20 atoms, 64 k-points): 14 to 25 s each on 4 vCPUs (AMD EPYC), summing to 10 min.", "r²SCAN single point, 108 runs (40 atoms, 32 k-points): 8 to 24 s each on 16 vCPUs (AMD EPYC), summing to 23 min.", "r²SCAN DFPT permittivity and Born charges with their ground state (20 atoms, 45 k-points, further k-points of its own for the field's response): 16 s on 16 vCPUs (AMD EPYC).", "phonopy, phonon spectrum and thermal properties from given force constants (20 atoms): 7 s on 4 vCPUs (AMD EPYC).", "phonopy, phonon density of states from given force constants (20 atoms): 4 s on 4 vCPUs (AMD EPYC).", "phonopy, phonon dispersion from given force constants (20 atoms): 1 s on 4 vCPUs (AMD EPYC).", "Together these used 7.0 vCPU-hours."]}}